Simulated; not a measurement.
{"formula": "ZnTe", "space_group": "F-43m", "property": "effective masses", "method": {"name": "r²SCAN+rVV10 without spin–orbit coupling or phonons, as the bare bands' conductivity masses, averaged over each edge's carriers at 300 K", "program": "The DFT code and BoltzTraP2 26.3.1", "known_error": "In our tests against HSE06 with spin–orbit coupling, r²SCAN's mean masses were 8% off for the electrons of 12 semiconductors and 13% off for the holes of nine, which were mostly too light."}, "notes": ["The distance to the next band is the least at one k-point, among the states within 0.1 eV of the edge.", "Spin–orbit coupling on its heavy atoms can change the masses markedly.", "Spin–orbit coupling splits a degenerate valence top, and in our tests on nine cubic crystals made the holes' density-of-states mass 1.8 times lighter.", "The remaining notes are on the crystal's structure and ground state.", "The gap in r²SCAN+rVV10 is typically 20 to 30% too narrow, by our tests.", "With spin–orbit coupling a gap in r²SCAN+rVV10 is usually too narrow, so it needn't be nearer the real one than the gap without."], "structure": {"cell": {"a": 6.082}, "sites": [["Zn", "4a", 0, 0, 0], ["Te", "4c", 0.25, 0.25, 0.25]], "relaxed_in": "r²SCAN+rVV10", "starting_structure": "a calculated one from the Materials Project"}, "values": {"electron_mass_mₑ": 0.12, "electron_density_of_states_mass_mₑ": 0.12, "effective_density_of_conduction_states_at_300_K_per_cm3": 1e+18, "conduction_bottom_at": "Γ", "distance_to_the_next_conduction_band_eV": 2.78, "hole_mass_mₑ": 0.49, "hole_density_of_states_mass_mₑ": 1.5, "effective_density_of_valence_states_at_300_K_per_cm3": 4.7e+19, "valence_top_at": "Γ", "distance_to_the_next_valence_band_eV": 0.0}, "measured": ["The measured electron mass is 0.13 mₑ (quoted by Karazhanov et al., arXiv:cond-mat/0608107, 2006).", "The measured hole mass is 0.6 mₑ, for the heavy hole (quoted by Karazhanov et al., arXiv:cond-mat/0608107, 2006).", "Measured: electron mass 0.13 m_e.", "Measured: electron mass 0.12 m_e (average weighted mass).", "Measured: hole mass 0.6 m_e (zincblende).", "Measured: hole mass 0.6 m_e (300 K).", "Measured: hole mass 0.68 m_e (zincblende, 300 K)."], "ground_state": {"method": "r²SCAN+rVV10", "program": "dft", "energy_above_hull_meV_per_atom": 0, "magnetic_order": "none"}, "notes_on_the_results": {"notes": ["Three bands meet at the valence top.", "The remaining notes are on the crystal's structure and ground state.", "The crystal's relaxation began in space group P3_1 with 6 atoms in the primitive cell, and ended within 0.03 Å of the higher symmetry of space group F-43m."]}, "run_times": {"this_property": ["r²SCAN+rVV10 single point with band energies, 7 runs (2 atoms, 6×6×6 k-mesh): from 5 s (bands at 1 k-point) to 15 s (bands at 250 k-points) on 4 vCPUs (Intel Xeon), summing to 84 s.", "BoltzTraP2, band interpolation and Boltzmann transport (2 atoms, 4 bands, 535 irreducible k-points): 37 s on 4 vCPUs (AMD EPYC).", "Together these used 8.1 vCPU-minutes."]}}